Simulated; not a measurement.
{"film": "amorphous Ta₃N₅", "guest": "Ge", "method": "Plane-wave PAW DFT in our DFT code, at Γ, in fixed periodic cells with one added atom of the guest. Many starts were proposed by a learned potential, and r²SCAN found every structure here, with a cutoff of 330 eV, coarse grids and a held total spin. Energies are single points at those structures, with a free spin and the program's search for lower electronic states, in r²SCAN, r²SCAN+rVV10 and PBEsol at 570 eV, and in HSE06 and DD-PBE0 at 510 eV. (The cutoffs are smooth, and the program's warnings quote their upper ends, 10% higher.) Another method may prefer another site, spin or path than r²SCAN's. DD-PBE0 is PBE0 with 1/ε∞ of exact exchange, here 0.11. A full shell with a wide gap was tested for a magnetic state only in r²SCAN. There is no spin–orbit coupling, and no thermal or zero-point term. A cell's highest filled and lowest empty Kohn–Sham levels are given where they lie at the guest, shifted for its images, which can put them outside the gap.", "cells": "The film is modelled by 5 periodic cells, with no surface, which were chosen from 8 for a low energy and a wide gap. They were quenched from the melt, with springs to keep hot anions from pairing: 3 by the learned potential NEP89, under 1 GPa, at a median of about 40 K/ps and 2 by the learned potential PET-MAD-S 1.6 at a median of about 300 K/ps. The learned potential PET-MAD-S 1.6 then annealed each briefly and kept whichever of 230 or more local disturbances lowered it, and r²SCAN+rVV10 relaxed it to zero stress. This record uses 2 of them.", "check_against_measurements": "We found no measured energy of solution or charge level to check these against. Ten ions' bonds in silica, two silicate glasses and As₂Se₃ were a mean of 3.7% from those in X-ray absorption, and mostly too long, which missed our mark of 3%. The measured ions have compensating charges nearby, which these lack, and six are in a glass of another composition.", "known_errors": "Cells scatter by a median 0.14 eV, and in 10 trials another seed's first search moved the stablest energy by a mean of 0.15 eV (each about 6% of a typical one), and at worst by 0.65 eV. In cells four times as large, 9 energies at charge +1 moved by a mean of 0.02 eV (about 1%), 16 at +2 by 0.10 eV (2%), and 10 at higher charges by 0.25 eV (5%), and at worst by 0.53 eV. About a tenth of charged sites have a potential that is centred away from the guest, and can be further off. VASP's r²SCAN, at the same structures, differed from 21 energies of solution by a mean of 0.04 eV (1.5%). A search twice as hard found a site over 0.1 eV lower for 16 of 81 charges, and ended that much higher for 3. Real films have rarer and deeper sites, and other defects, than a few small cells do, and their density may differ.", "film_alone": {"atoms_in_a_cell": {"N": 70, "Ta": 42}, "density_g_per_cm3": 10.28, "r²SCAN_permittivity_at_Γ_as_a_median_of_three_cells": {"static": 42.15, "optical": 8.98}, "gap_at_Γ_eV": {"r²SCAN": 1.71, "r²SCAN+rVV10": 1.7, "PBEsol": 1.41, "HSE06": 2.33, "DD-PBE0": 2.14}}, "definitions": "An energy of solution is that of moving one atom from its own crystal (diamond-type Ge, relaxed in each semilocal method on a dense mesh), or from the vacuum, to the lowest site found in a cell. Any electrons go to or from the middle of that method's gap. A real contact sets another Fermi level, and each eV higher adds the charge × 1 eV, so a negative energy needn't mean that the metal dissolves. A charge is the whole cell's, and needn't be the guest's oxidation state. Its images are corrected by Kumagai and Oba's scheme. Charges from 0 to +4 were tried. A learned potential relaxed over 100 starts in a cell, in its voids and its bonds, and at each charge r²SCAN relaxed the lowest few and some others. The guest replaces no atom, so a slow reaction with the film could end lower. A charge has values only if r²SCAN leaves no loose electron, hole or spin in the film in at least half of the cells, though the film's own bonds may take up or give a pair of electrons. A level under 0 or over the gap lies in a band. Two of the film's atoms count as bonded up to 0.33 Å over their covalent radii's sum, unless both are Si, Ge, B or P and they share two or more N, O or C neighbours. A bond is listed as broken or made only if their distance also changes by over 0.5 Å, and a metal's contacts with metals, Si or Ge aren't listed.", "stablest_charge_at_mid-gap": {"r²SCAN": "+4", "r²SCAN+rVV10": "+4", "PBEsol": "+4", "HSE06": "+4", "DD-PBE0": "+4"}, "its_mean_energy_of_solution_eV": {"from_its_crystal": {"r²SCAN": -1.41, "r²SCAN+rVV10": -1.64, "PBEsol": -1.52}, "from_the_free_atom": {"r²SCAN": -5.29, "r²SCAN+rVV10": -5.7, "PBEsol": -5.67, "HSE06": -5.75, "DD-PBE0": -5.25}}, "references'_moments_μB": {"the_free_atom": 2.0}, "mean_charge_levels_over_the_valence_edge_eV": {"r²SCAN": {"+4/+2": 1.23}, "r²SCAN+rVV10": {"+4/+2": 1.22}, "PBEsol": {"+4/+2": 0.96}, "HSE06": {"+4/+2": 1.66}, "DD-PBE0": {"+4/+2": 1.46}}, "methods_agree_on": {"the_stablest_charge": true, "the_sign_from_its_crystal": true, "the_sign_from_the_free_atom": true}, "by_charge": {"+2": {"mean_from_its_crystal_eV": {"r²SCAN": -0.66, "r²SCAN+rVV10": -0.91, "PBEsol": -1.01}, "mean_from_the_free_atom_eV": {"r²SCAN": -4.53, "r²SCAN+rVV10": -4.97, "PBEsol": -5.16, "HSE06": -4.76, "DD-PBE0": -4.48}, "r²SCAN_lowest_sites": {"cell 1": {"from_its_crystal_eV": -0.38, "charge_correction_in_that_eV": 0.17, "film's_bonds_changed": {"broken": {"Ta–N": 1}, "made": {"Ta–N": 1}}, "neighbours_Å": "N 2.00, N 2.02, N 2.16", "guest's_Bader_charge_e": 1.19, "cell's_moment_μB": 0, "atoms_within_3.6_Å_of_the_guest_xyz": "N -1.98 -0.03 -0.32; N -0.14 -0.30 1.99; N -0.49 -2.10 -0.03; N -0.13 -1.14 -2.69; N 2.28 -1.74 -0.65; Ta 0.52 -2.22 1.91; N 2.32 1.67 -0.88; N -1.39 2.67 -0.67; Ta -2.03 -0.90 -2.24; Ta -2.54 -1.74 0.93; Ta -2.68 1.73 0.39; Ta 3.25 -0.10 -0.87; N -2.08 1.85 2.22"}, "cell 2": {"from_its_crystal_eV": -0.94, "charge_correction_in_that_eV": 0.07, "film's_bonds_changed": {"broken": {"Ta–N": 8}, "made": {"Ta–N": 9}}, "neighbours_Å": "N 1.79, N 1.82, N 1.84, N 1.89", "guest's_Bader_charge_e": 2.15, "cell's_moment_μB": 0, "atoms_within_3.6_Å_of_the_guest_xyz": "N -1.72 -0.46 -0.18; N 1.29 -1.12 -0.63; N 0.38 0.70 1.66; N 0.47 1.22 -1.37; Ta 2.40 0.32 -1.63; N 0.54 -2.30 1.85; Ta 2.19 1.70 1.48; Ta -3.14 0.72 0.74; Ta 0.98 -0.79 3.15; Ta 1.81 -2.88 0.10; Ta -1.43 1.85 -2.54; N 3.36 0.84 0.09; Ta -2.85 -2.10 -0.41"}}}, "+4": {"mean_from_its_crystal_eV": {"r²SCAN": -1.41, "r²SCAN+rVV10": -1.64, "PBEsol": -1.52}, "mean_from_the_free_atom_eV": {"r²SCAN": -5.29, "r²SCAN+rVV10": -5.7, "PBEsol": -5.67, "HSE06": -5.75, "DD-PBE0": -5.25}, "r²SCAN_lowest_sites": {"cell 1": {"from_its_crystal_eV": -0.86, "charge_correction_in_that_eV": 0.57, "film's_bonds_changed": {"broken": {"Ta–N": 2}, "made": {"Ta–N": 1}}, "neighbours_Å": "N 1.85, N 1.89, N 1.91, N 1.92", "guest's_Bader_charge_e": 2.12, "cell's_moment_μB": 0, "atoms_within_3.6_Å_of_the_guest_xyz": "N -0.44 -1.35 1.18; N 1.45 -0.28 -1.18; N -1.51 0.73 -0.93; N 0.88 1.59 0.63; Ta 2.41 1.66 -0.92; Ta -3.20 -0.03 -0.09; N -2.72 0.26 1.76; N -2.75 -1.71 -0.90; Ta -1.31 2.09 -2.31; Ta -1.46 -1.12 2.84; N 2.15 -0.23 2.68; N 0.68 1.84 -2.90; Ta 2.70 -1.90 -1.22; Ta 0.09 3.49 0.63"}, "cell 2": {"from_its_crystal_eV": -1.95, "charge_correction_in_that_eV": 0.35, "film's_bonds_changed": {"broken": {"Ta–N": 8}, "made": {"Ta–N": 7}}, "neighbours_Å": "N 1.79, N 1.82, N 1.84, N 1.88", "guest's_Bader_charge_e": 2.16, "cell's_moment_μB": 0, "atoms_within_3.6_Å_of_the_guest_xyz": "N -1.73 -0.41 -0.19; N 1.30 -1.13 -0.59; N 0.38 0.73 1.65; N 0.49 1.19 -1.37; Ta 2.41 0.31 -1.63; N 0.51 -2.31 1.89; Ta 2.19 1.68 1.43; Ta -3.13 0.77 0.74; Ta 1.79 -2.88 0.15; Ta 0.88 -0.74 3.20; Ta -1.47 1.90 -2.51; N 3.38 0.83 0.10; Ta -2.87 -2.05 -0.39"}}}}, "charges_with_no_value": {"0": "In r²SCAN an electron lies in the film, away from the guest, in most or all of the cells.", "+1": "In r²SCAN an electron lies in the film, away from the guest, in most or all of the cells.", "+3": "In r²SCAN an electron lies in the film, away from the guest, in most or all of the cells."}, "doubts": ["Some of these results are doubtful; see the notes after them."], "notes_on_the_results": {"doubts": ["At charge +2 in cell 2, in r²SCAN, r²SCAN+rVV10, PBEsol, HSE06 and DD-PBE0, an electron lies in the film, away from the guest."]}, "run_times": ["the guest's starting places, by geometry alone, 2 runs: 7 s each on 4 vCPUs (AMD EPYC).", "relaxations with a learned potential, and not DFT, 20 runs (113 atoms): 4 to 24 s each on one shared H100.", "relaxations at each charge, in r²SCAN at the searches' cutoff, in our DFT code, 2 runs (113 atoms): 1,642 to 3,800 s each on 8 vCPUs (AMD EPYC, Intel Xeon).", "single points in r²SCAN, then r²SCAN+rVV10, then PBEsol, with the search for lower states, in our DFT code, 6 runs (112 to 113 atoms): 168 to 482 s each on 8 vCPUs (AMD EPYC, AMD EPYC 9755).", "single points in HSE06, then DD-PBE0, with the search for lower states, in our DFT code, 2 runs (112 atoms): 21 to 22 s each on one H200.", "single points in HSE06, then DD-PBE0, with the search for lower states, in our DFT code, 4 runs (113 atoms): 20 to 52 s each on one H100.", "relaxations of the film with the guest taken out, in r²SCAN at the searches' cutoff, in our DFT code, 2 runs (112 atoms): 220 to 363 s each on 4 vCPUs (AMD EPYC 9755).", "relaxations at each charge, in r²SCAN at the searches' cutoff, in our DFT code (113 atoms): 112 s on 4 vCPUs (AMD EPYC 9755).", "single points in r²SCAN, with the search for lower states, in our DFT code (112 atoms): 231 s on 8 vCPUs (AMD EPYC 9755).", "the free atom in r²SCAN, in our DFT code (1 atoms): 193 s on 8 vCPUs (AMD EPYC).", "the free atom in r²SCAN+rVV10, in our DFT code (1 atoms): 156 s on 8 vCPUs (AMD EPYC).", "the free atom in PBEsol, in our DFT code (1 atoms): 48 s on 8 vCPUs (AMD EPYC).", "the free atom in HSE06, in our DFT code (1 atoms): 116 s on 8 vCPUs (AMD EPYC).", "the free atom in DD-PBE0, in our DFT code (1 atoms): 158 s on 8 vCPUs (Intel Xeon).", "the guest's own crystal, relaxed in r²SCAN, in our DFT code (2 atoms): 9 s on 8 vCPUs (AMD EPYC).", "the guest's own crystal, relaxed in r²SCAN+rVV10, in our DFT code (2 atoms): 16 s on 8 vCPUs (AMD EPYC).", "the guest's own crystal, relaxed in PBEsol, in our DFT code (2 atoms): 8 s on 8 vCPUs (AMD EPYC)."]}